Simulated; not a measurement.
{"formula": "SnTe3O8", "space_group": "Ia-3", "property": "point defect", "of": {"defect": "Al on Sn's site"}, "method": {"name": "HSE06 supercell at one k-point, with the atoms held where r²SCAN left them after a search in PBEsol, and corrected for its size", "program": "VASP 6.6.1, with our DFT code for the band gap and the permittivities, and pydefect 0.10.1 for the correction", "known_error": "Only two deep acceptors' levels were checked, which were 0.06 and 0.13 eV deeper than measured; it binds localised holes less deeply than our study in r²SCAN, by up to 2 eV in the widest gaps."}, "notes": ["Charges from +1 to −1 were calculated, in a supercell of 48 atoms whose images lie 9.7 Å apart. There, at one mean-value k-point, away from Γ, VASP relaxed eight defect structures with PBEsol, and then, with r²SCAN, the best at each charge that the defect held. A relaxation stops, often at its first step in the second functional, once it is predicted to gain under 4 meV more in the first or 8 meV in the second, and that gain is counted. One that runs out of steps may have up to 50 meV left. The size correction (after Kumagai and Oba) uses a static permittivity of 64.", "Only the nearest neighbours are listed, so longer bonds may be left out.", "The remaining notes are on the crystal's structure and ground state.", "The gap in r²SCAN is typically 20 to 30% too narrow, by our tests."], "caution": "Some of these results are doubtful; see the notes after them.", "values": {"host_band_gap_eV": 4.65, "stable_charges": [0, -1], "further_charges_may_be_stable": true, "transition_levels": [{"charges": "0/-1", "above_valence_band_eV": null, "below_conduction_band_eV": null}]}, "structure": {"cell": {"a": 11.256}, "sites": [["Sn", "8a", 0, 0, 0], ["Te", "24d", 0.2024, 0, 0.25], ["O", "16c", 0.1662, 0.1662, 0.1662], ["O", "48e", 0.0674, 0.1391, 0.5966]], "relaxed_in": "r²SCAN", "starting_structure": "a measured one from the Crystallography Open Database"}, "ground_state": {"method": "r²SCAN", "program": "our DFT code", "energy_above_hull_meV_per_atom": 0, "magnetic_order": "none"}, "notes_on_the_results": {"notes": ["VASP then ran HSE06 on two of the defect's structures and on the perfect cell, with the atoms held. Those are the states that were stable in r²SCAN or might become so, and the hybrid hasn't tested any other charge. The valence-band top is the perfect cell's highest level, moved by r²SCAN's step from its k-point to the true top, and the gap of 4.7 eV is HSE06's by our DFT code. These values leave out spin–orbit coupling, which narrows the ground state's gap by 0.05 eV.", "As the Fermi level rises through the gap, the defect's charge goes from 0 to −1. (0/−1) isn't settled: at a charge of 0, the study in r²SCAN, with self-interaction taken out, traps its hole, and the hybrid binds it less than that study does, and by under 0.6 eV if at all, on a structure from that study. It isn't known whether the defect can turn positive.", "Counting from the valence-band top, the study from r²SCAN's energies, in the same gap, has (0/−1) at 0.98 eV. That study's energy at a charge of 0 isn't plain r²SCAN's, whose self-interaction tends to spread a carrier. The trapped hole's energy is taken from its orbital, as calculated in the same structure without that carrier.", "At a charge of −1, it has 6 O at 1.92 Å, where Sn had 6 O at 2.05 Å.", "With self-interaction taken out, the study in r²SCAN traps a hole 0.98 eV from the valence-band top, at a charge of 0. Methods can differ by half an eV or more on such a carrier, even on one structure.", "These further numbers aren't settled. A state at a charge of 0 isn't counted, since a carrier is bound less than in r²SCAN with its self-interaction taken out. If it is counted, then by HSE06's own states, at 0 and −1, (0/−1) lies 0.60 eV above the valence-band top.", "No starting structure put a second hole into the first one's distortion, so a state with two may lie lower than any here, which would deepen its level or add one.", "HSE06 often makes so wide a gap too narrow, by a few tenths of an eV or, in the widest, by over 2 eV, so levels may lie further from one edge or both than is given, and one just inside the true gap may be missed."]}, "run_times": {"this_property": ["Our DFT code, r²SCAN single point (48 atoms, 3×3×3 k-mesh): 22 s on 4 vCPUs (Intel Xeon).", "Our DFT code, HSE06 single point (48 atoms, 2×2×2 k-mesh): 2.0 min on 16 vCPUs (Intel Xeon).", "Our DFT code, r²SCAN single point with band energies (48 atoms, 3×3×3 k-mesh, bands at 4 k-points): 21 s on 16 vCPUs (AMD EPYC).", "Our DFT code, r²SCAN DFPT Γ-point phonons, permittivity and Born charges with their ground state (48 atoms, 3×3×3 k-mesh, further k-points of its own for the field's response): 3.2 min on 16 vCPUs (AMD EPYC).", "pydefect, finite-size charge corrections, 15 runs: 2 to 4 s each on 4 vCPUs (AMD EPYC), summing to 45 s.", "Its runs, timed or not, include those on the perfect crystal, and the semilocal search for the defect's structures."]}}